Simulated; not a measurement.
{"material": "Pm-3m NiAl(111) on Pnma PdGe(011)", "family": "joints between two conductors", "design": {"substrate": "PdGe", "film": "NiAl", "fit": 1}, "method": "One abrupt interface between two stoichiometric slabs in vacuum, at 0 K, with the film strained to the substrate. Indices are on the axes of each space group's standard setting. Each crystal was relaxed beforehand in r²SCAN+rVV10 in VASP. The learned potential PET-MAD ranked its faces and endings, and with D3 chose the arrangement, and but for magnetic metals and some other magnets set the film's thinning and inner displacements and each slab's far face, which DFT holds as they are. r²SCAN+rVV10 in our DFT code (PAW, 480 eV, dipole correction) relaxed up to 6 Å on each side of the interface, and the same atoms of each slab alone, for up to three pairs of endings. The values are those of the pair with the highest work of separation less the cost of its two cuts, which is the potential's less what the bare slabs gain in DFT.", "check_against_measurements": {"summary": "The works were compared with published values for 30 pairs. The 6 pairs of solid elements, whose values rest on estimated surface energies, were 0.27 J/m² off (root mean square), but the 24 of a metal on a carbide, nitride or boride, mostly measured as liquid drops and then raised by 28% (the median by which the solid metals' calculated surface energies exceed their liquids' measured surface tensions), were 1.3 J/m² too high on average, and their differences hardly beat predicting none (1.15 against 1.26 J/m²). The work functions of 41 faces, nearly all of elements, were 0.31 eV off, and 0.11 eV too low on average. Works between other compounds, and the distance, are unchecked. About a fifth of the library was added after this comparison: most of its magnets, ordered alloys and semimetals, every crystal of over 24 atoms, and those with Pr, Nd or a noble gas.", "properties": {"work of separation": {"bar": "missed, with an error in a change of 1.18 J/m², against a bar of 0.45 and 1.44 for predicting no change", "least_change_taken_as_resolved": "1.45 J/m²"}, "contact potential": {"bar": "missed, with an error in a change of 0.41 eV, against a bar of 0.30 and 0.82 for predicting no change", "least_change_taken_as_resolved": "0.45 eV"}}}, "warnings": ["Nothing tests how far the two crystals would react in time, or whether this interface could be grown. Other faces, endings or oxygen contents can give very different values."], "caution": "Some of these results are doubtful; see the notes after them.", "substrate": {"formula": "PdGe", "space_group": "Pnma", "lattice_lengths_A": [5.766, 3.518, 6.301], "face": "(011)", "cells_in_the_ending": 1, "outer_planes_before_relaxing": "Ge₂, Pd₂ at 0.8 Å, Pd₂ at 1.2 Å, Ge₂ at 2.0 Å", "on_the_relaxed_bare_face": "each element's outermost atom lies at a depth of 0.0 Å for Ge and 0.9 Å for Pd", "bare_work_function_eV": 4.72}, "film": {"formula": "NiAl", "space_group": "Pm-3m", "lattice_lengths_A": [2.857, 2.857, 2.857], "face": "(111)", "cells_in_the_ending": 1, "outer_planes_before_relaxing": "Ni, Al at 0.8 Å, Ni at 1.6 Å, Al at 2.5 Å", "on_the_relaxed_bare_face": "each element's outermost atom lies at a depth of 0.0 Å for Ni and 0.5 Å for Al", "note": "The lattice lengths are the unstrained crystal's, and the bare levels the strained film's.", "bare_work_function_eV": 4.48}, "fit": "6 cells of NiAl(111) on 2 of PdGe(011), with [1-21] along [01-1], in 83.2 Å² and 148 atoms; the film is strained by +3.1% and −4.9% in the plane and +0.7% along its normal", "values": {"work_of_separation_J_per_m2": 2.95, "shortest_distance_across_A": 2.31, "contact_potential_eV": -0.24}, "standard_errors": {}, "definitions": {"work_of_separation_J_per_m2": "The energy to part the interface into two relaxed slabs, with the film still strained.", "shortest_distance_across_A": "The shortest distance between an atom of the substrate and one of the film.", "contact_potential_eV": "The film's work function less the substrate's, on the bare faces that join."}, "search": ["the learned potential PET-MAD, with D3's dispersion, relaxed 32 placings of 2 pairs of endings, and has a work of separation of 3.19 J/m² for this one", "PdGe ends, before relaxing and in one cell of its face, in Ge₂, Pd₂ at 0.8 Å, Pd₂ at 1.2 Å, Ge₂ at 2.0 Å", "NiAl ends, before relaxing and in one cell of its face, in Ni, Al at 0.8 Å, Ni at 1.6 Å, Al at 2.5 Å"], "other_endings": ["in the same DFT with NiAl ending in Al, Ni at 0.8 Å, Al at 1.6 Å, Ni at 2.5 Å, which ranks 0.50 J/m² behind: contact potential −0.35 eV and work of separation 2.44 J/m², with a bare work function of 4.36 eV for NiAl and Ni–Ge nearest across (its joined cell's furthest atom, of Al, moved 0.35 Å)"], "bonding": "shortest distance across 2.31 Å (Ni–Ge, the film's atom first); contacts within 1.17 times their covalent radii and 0.7 Å of both atoms' shortest: Ni–Ge 20.4 per nm² at 2.31–2.85 Å, Al–Ge 7.2 per nm² at 2.59–2.80 Å, Al–Pd 7.2 per nm² at 2.61–2.82 Å, Ni–Pd 21.6 per nm² at 2.61–3.00 Å", "structure": {"cell_A": [[0.0, 7.217, 0.0], [-11.532, 0.0, 0.0], [0.0, 0.0, 35.84]], "symbols": "Ge Ge Pd Pd Pd Pd Ge Ge Ge Ge Pd Pd Pd Pd Ge Ge Ge Ge Pd Pd Pd Pd Ge Ge Ge Ge Pd Pd Pd Pd Ge Ge Ge Ge Pd Pd Pd Pd Ge Ge Ge Ge Pd Pd Pd Pd Ge Ge Ge Ge Pd Pd Pd Pd Ge Ge Ge Ge Pd Pd Pd Pd Ge Ge Al Ni Al Ni Al Ni Al Ni Al Ni Al Ni Al Ni Al Ni Al Ni Al Ni Al Ni Al Ni Al Ni Al Ni Al Ni Al Ni Al Ni Al Ni Al Ni Al Ni Al Ni Al Ni Al Ni Al Ni Al Ni Al Ni Al Ni Al Ni Al Ni Al Ni Al Ni Al Ni Al Ni Al Ni Al Ni Al Ni Al Ni Al Ni Al Ni Al Ni Al Ni Al Ni", "substrate_atoms": 64, "positions_from_the_learned_potential_A": [[-3.87, 0.42, 6.57], [-4.77, 4.03, 6.56], [-2.91, 2.59, 7.42], [-11.5, 6.2, 7.42], [-2.95, 5.48, 7.66], [-5.69, 1.88, 7.66], [-1.82, 0.41, 8.35], [-1.06, 4.02, 8.35], [-3.98, 2.06, 9.55], [-4.67, 5.67, 9.55], [-2.83, 4.19, 10.35], [-0.05, 0.58, 10.35], [-2.89, 7.17, 10.68], [-5.76, 3.56, 10.68], [-1.82, 2.08, 11.5], [-1.06, 5.69, 11.5], [-3.95, 3.82, 12.6], [-4.72, 0.16, 12.6], [-2.92, 5.95, 13.56], [-0.02, 2.33, 13.35], [-2.92, 1.69, 13.76], [-5.75, 5.25, 13.79], [-1.85, 3.83, 14.52], [-1.09, 0.19, 14.56], [-4.13, 5.34, 15.89], [-4.74, 1.87, 15.68], [-2.94, 0.28, 16.3], [-0.01, 4.05, 16.2], [-2.69, 3.24, 16.76], [-5.94, 6.75, 17.34], [-2.0, 5.65, 17.7], [-0.28, 2.23, 17.83], [-9.63, 0.42, 6.57], [-10.53, 4.03, 6.56], [-8.67, 2.59, 7.42], [-5.74, 6.2, 7.42], [-8.72, 5.48, 7.66], [-11.45, 1.88, 7.66], [-7.58, 0.41, 8.35], [-6.83, 4.02, 8.35], [-9.75, 2.06, 9.55], [-10.43, 5.67, 9.55], [-8.6, 4.19, 10.35], [-5.81, 0.58, 10.35], [-8.65, 7.17, 10.68], [-11.52, 3.56, 10.68], [-7.58, 2.08, 11.5], [-6.83, 5.69, 11.5], [-9.66, 3.77, 12.58], [-10.45, 0.19, 12.57], [-8.55, 5.96, 13.33], [-5.78, 2.31, 13.41], [-8.6, 1.64, 13.76], [-11.52, 5.28, 13.66], [-7.52, 3.77, 14.67], [-6.73, 0.15, 14.79], [-9.64, 5.38, 15.44], [-10.47, 1.81, 15.54], [-8.66, 0.3, 16.36], [-5.97, 3.91, 16.68], [-8.82, 3.25, 16.77], [-0.02, 7.01, 16.8], [-9.61, 5.76, 17.96], [-7.1, 1.81, 17.84], [-5.89, 2.86, 29.28], [-3.97, 4.07, 28.44], [-3.97, 1.7, 27.75], [-5.89, 2.92, 26.82], [-3.97, 4.2, 26.02], [-3.97, 1.86, 25.2], [-5.89, 3.12, 24.36], [-3.97, 4.38, 23.55], [-3.97, 2.0, 22.76], [-5.88, 3.26, 21.9], [-3.97, 4.53, 21.06], [-3.95, 2.14, 20.38], [-5.8, 3.39, 19.44], [-4.1, 4.79, 18.53], [-9.74, 2.86, 29.28], [-7.81, 4.07, 28.44], [-7.81, 1.7, 27.75], [-9.73, 2.92, 26.82], [-7.81, 4.2, 26.02], [-7.81, 1.86, 25.2], [-9.74, 3.12, 24.36], [-7.8, 4.37, 23.55], [-7.82, 2.03, 22.71], [-9.74, 3.28, 21.89], [-7.79, 4.5, 21.09], [-7.8, 2.15, 20.21], [-9.67, 3.42, 19.39], [-7.67, 4.7, 18.7], [-7.82, 6.47, 29.28], [-5.89, 0.46, 28.44], [-5.89, 5.3, 27.75], [-7.81, 6.53, 26.82], [-5.89, 0.59, 26.02], [-5.89, 5.46, 25.2], [-7.81, 6.73, 24.36], [-5.9, 0.76, 23.56], [-5.89, 5.63, 22.71], [-7.8, 6.89, 21.87], [-5.89, 0.92, 21.07], [-5.87, 5.76, 20.23], [-7.72, 7.0, 19.37], [-4.59, 1.92, 17.98], [-2.05, 2.86, 29.28], [-0.13, 4.07, 28.44], [-0.13, 1.7, 27.75], [-2.05, 2.92, 26.82], [-0.12, 4.2, 26.02], [-0.12, 1.86, 25.2], [-2.05, 3.12, 24.36], [-0.14, 4.38, 23.53], [-0.12, 2.03, 22.71], [-2.06, 3.27, 21.9], [-0.16, 4.55, 21.09], [-0.14, 2.24, 20.2], [-2.21, 3.42, 19.37], [-0.1, 4.74, 18.75], [-0.13, 6.47, 29.28], [-9.74, 0.46, 28.44], [-9.74, 5.3, 27.75], [-0.12, 6.53, 26.82], [-9.73, 0.59, 26.02], [-9.73, 5.46, 25.2], [-0.13, 6.73, 24.36], [-9.73, 0.78, 23.54], [-9.72, 5.63, 22.74], [-0.12, 6.88, 21.93], [-9.74, 0.94, 21.07], [-9.72, 5.79, 20.33], [-0.14, 7.05, 19.47], [-9.75, 1.12, 18.66], [-3.97, 6.47, 29.28], [-2.05, 0.46, 28.44], [-2.05, 5.3, 27.75], [-3.97, 6.53, 26.82], [-2.05, 0.59, 26.02], [-2.05, 5.46, 25.2], [-3.97, 6.73, 24.36], [-2.04, 0.76, 23.55], [-2.07, 5.64, 22.69], [-3.99, 6.88, 21.83], [-2.04, 0.9, 21.09], [-2.14, 5.83, 20.12], [-4.14, 7.12, 19.22], [-2.13, 1.11, 18.7]], "relaxed_positions_A": [[-3.87, 0.42, 6.57], [-4.77, 4.03, 6.56], [-2.91, 2.59, 7.42], [-11.5, 6.2, 7.42], [-2.95, 5.48, 7.66], [-5.69, 1.88, 7.66], [-1.82, 0.41, 8.35], [-1.06, 4.02, 8.35], [-3.98, 2.06, 9.55], [-4.67, 5.67, 9.55], [-2.83, 4.19, 10.35], [-0.05, 0.58, 10.35], [-2.89, 7.17, 10.68], [-5.76, 3.56, 10.68], [-1.82, 2.08, 11.5], [-1.06, 5.69, 11.5], [-3.97, 3.81, 12.61], [-4.72, 0.15, 12.61], [-2.93, 5.92, 13.58], [-0.04, 2.31, 13.35], [-2.93, 1.66, 13.72], [-5.75, 5.24, 13.81], [-1.86, 3.8, 14.54], [-1.09, 0.17, 14.57], [-4.13, 5.37, 15.94], [-4.69, 1.92, 15.7], [-2.93, 0.3, 16.32], [0.01, 4.02, 16.21], [-2.66, 3.25, 16.83], [-5.97, 6.73, 17.44], [-2.01, 5.68, 17.74], [-0.28, 2.22, 17.84], [-9.63, 0.42, 6.57], [-10.53, 4.03, 6.56], [-8.67, 2.59, 7.42], [-5.74, 6.2, 7.42], [-8.72, 5.48, 7.66], [-11.45, 1.88, 7.66], [-7.58, 0.41, 8.35], [-6.83, 4.02, 8.35], [-9.75, 2.06, 9.55], [-10.43, 5.67, 9.55], [-8.6, 4.19, 10.35], [-5.81, 0.58, 10.35], [-8.65, 7.17, 10.68], [-11.52, 3.56, 10.68], [-7.58, 2.08, 11.5], [-6.83, 5.69, 11.5], [-9.69, 3.77, 12.59], [-10.44, 0.18, 12.57], [-8.56, 5.93, 13.32], [-5.79, 2.28, 13.46], [-8.62, 1.63, 13.74], [-11.52, 5.27, 13.66], [-7.54, 3.77, 14.69], [-6.75, 0.14, 14.79], [-9.64, 5.36, 15.44], [-10.46, 1.79, 15.56], [-8.67, 0.31, 16.38], [-5.94, 3.91, 16.71], [-8.81, 3.23, 16.83], [-0.03, 6.98, 16.85], [-9.6, 5.79, 17.98], [-7.09, 1.81, 17.88], [-5.88, 2.94, 29.34], [-3.96, 4.15, 28.5], [-3.96, 1.77, 27.81], [-5.88, 3.0, 26.88], [-3.96, 4.28, 26.08], [-3.96, 1.93, 25.26], [-5.88, 3.19, 24.42], [-3.96, 4.43, 23.59], [-3.96, 2.04, 22.8], [-5.87, 3.29, 21.93], [-3.95, 4.54, 21.1], [-3.93, 2.13, 20.41], [-5.79, 3.38, 19.47], [-4.1, 4.81, 18.55], [-9.73, 2.94, 29.34], [-7.81, 4.15, 28.5], [-7.81, 1.77, 27.81], [-9.73, 3.0, 26.88], [-7.8, 4.28, 26.08], [-7.8, 1.93, 25.26], [-9.73, 3.19, 24.42], [-7.79, 4.42, 23.59], [-7.8, 2.06, 22.76], [-9.73, 3.29, 21.91], [-7.79, 4.52, 21.12], [-7.8, 2.19, 20.26], [-9.66, 3.45, 19.4], [-7.64, 4.73, 18.72], [-7.81, 6.54, 29.34], [-5.88, 0.54, 28.5], [-5.88, 5.38, 27.81], [-7.8, 6.61, 26.88], [-5.88, 0.67, 26.08], [-5.88, 5.54, 25.26], [-7.8, 6.8, 24.42], [-5.89, 0.81, 23.6], [-5.88, 5.67, 22.76], [-7.8, 6.89, 21.91], [-5.89, 0.94, 21.12], [-5.87, 5.76, 20.28], [-7.72, 7.03, 19.42], [-4.58, 1.91, 18.0], [-2.04, 2.94, 29.34], [-0.12, 4.15, 28.5], [-0.12, 1.77, 27.81], [-2.04, 3.0, 26.88], [-0.12, 4.28, 26.08], [-0.12, 1.93, 25.26], [-2.04, 3.19, 24.42], [-0.13, 4.43, 23.56], [-0.11, 2.06, 22.75], [-2.05, 3.26, 21.93], [-0.16, 4.57, 21.11], [-0.13, 2.28, 20.21], [-2.2, 3.44, 19.4], [-0.1, 4.75, 18.76], [-0.12, 6.54, 29.34], [-9.73, 0.54, 28.5], [-9.73, 5.38, 27.81], [-0.12, 6.61, 26.88], [-9.73, 0.67, 26.08], [-9.73, 5.54, 25.26], [-0.12, 6.8, 24.42], [-9.72, 0.84, 23.58], [-9.71, 5.66, 22.78], [-0.1, 6.87, 21.98], [-9.74, 0.95, 21.1], [-9.71, 5.82, 20.34], [-0.13, 7.07, 19.5], [-9.73, 1.14, 18.69], [-3.96, 6.54, 29.34], [-2.04, 0.54, 28.5], [-2.04, 5.38, 27.81], [-3.96, 6.61, 26.88], [-2.04, 0.67, 26.08], [-2.04, 5.54, 25.26], [-3.96, 6.8, 24.42], [-2.03, 0.81, 23.59], [-2.06, 5.67, 22.74], [-3.98, 6.9, 21.87], [-2.02, 0.92, 21.13], [-2.15, 5.87, 20.15], [-4.14, 7.12, 19.26], [-2.12, 1.1, 18.73]], "largest_force_eV_per_A": 0.018}, "notes_on_the_results": {"warnings": ["The joined cell has rearranged, moving an atom of Ge in PdGe by 2.1 Å and an atom of Ni in NiAl by 1.8 Å, and another search could end elsewhere.", "The crystals have begun to react or mix, and the values include that. These atoms have lost at least half of their shortest bonds to their own crystal, and are bonded to the other: 1 Ni of NiAl (from Al to Ge)."]}, "run_times": ["structure search with the learned potential PET-MAD and D3 (148 atoms): 248 s on 16 vCPUs (AMD EPYC).", "r²SCAN+rVV10 relaxation of a slab in our DFT code, 5 runs (64 to 148 atoms): 100 to 652 s each on 16 vCPUs (Intel Xeon).", "r²SCAN+rVV10 single point of a slab in our DFT code, 2 runs (148 atoms): 280 to 520 s each on 60 vCPUs (AMD EPYC, Intel Xeon).", "r²SCAN+rVV10 single point of a slab in our DFT code, 3 runs (64 to 84 atoms): 147 to 305 s each on 16 vCPUs (Intel Xeon)."]}